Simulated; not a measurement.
{"series": "Si3H8* + Cl* → SiH3SiH2SiH2* + HCl* on δ-Ni₂Si(100)", "what_changes": "the layer that covers the face", "about": "These values are gathered from the members' own records, and the series may have further members that aren't given here. A pair of members is compared in the methods that have both. The methods disagree on it if two put it in opposite orders, each by more than any stated margin, and it's otherwise too close to tell if one is within that margin. Signs are counted likewise. A percentage is null where the mean size is within the margin. Agreement between methods doesn't show that they're right.", "quantities": [{"quantity": "the top above the reactants, in eV", "methods_and_checks": ["Plane-wave PAW DFT. rev-vdW-DF2 made the structures and vibrations, from starts that learned potentials proposed, and r²SCAN+rVV10, optB88-vdW and RPBE are single points on those structures. optB88-vdW is close kin to rev-vdW-DF2, so their agreement shows little. RPBE has no dispersion, so it binds large fragments too weakly, to the slab and to each other. A star marks what is adsorbed. Energies are electronic, with no zero-point energy unless they say so. PET-MAD ran with D3 dispersion. A covered cell keeps its whole layer, and no barrier to getting through that is counted. Against 15 barriers of small molecules on Ru, Rh, Ir and NiAl, derived from measurements (three are those of functionals that match molecular beams, one of them RPBE), the mean absolute error was 0.41 eV (46% of the mean size) in rev-vdW-DF2, 0.50 (55%) in r²SCAN+rVV10, 0.35 (39%) in optB88-vdW and 0.16 (18%) in RPBE. On average rev-vdW-DF2 put the 7 from the gas 0.56 eV (77%) too low, the 5 splittings on the surface 0.29 eV (31%) too low and the 3 recombinations 0.28 eV (22%) too high. In rev-vdW-DF2, 29 differences between them of over 0.2 eV (0.87 on average) were 58% off, and 86% had the right sign. So rev-vdW-DF2 missed our pass mark (0.2 eV and 25%, with differences under 50% off and 85% right in sign). RPBE met it. Trends between faces are barely tested. No measured case had a halogen, a precursor or a large ligand, or was on Mo or a silicide. That check is of clean faces. Among spectators only two values were checked, water's binding among O on Ru and CO's barrier to burning among O on Rh (with 0.44 of a layer, against the measured 0.5), and the mean absolute error was 0.18 eV (20% of the mean size) in rev-vdW-DF2, 0.33 (37%) in r²SCAN+rVV10, 0.18 (21%) in optB88-vdW and 0.27 (30%) in RPBE. These are too few for a pass."], "members": [{"member": "none", "note": "On the lowest proposed path DFT couldn't converge this step's saddle, so the barrier is only an estimate, which may be too high or too low.", "rev-vdW-DF2": 1.3, "r²SCAN+rVV10": 1.47, "optB88-vdW": 1.29, "RPBE": 1.32}, {"member": "Cl*, 6 in the cell, or 5.7 a nm²", "note": "Its own record lists doubts. ", "rev-vdW-DF2": 1.59, "r²SCAN+rVV10": 1.78, "optB88-vdW": 1.62, "RPBE": 2.37}], "agreement": {"margin": 0.05, "all methods but RPBE": {"on_each_member's_sign": {"agree": 2, "disagree": 0}, "on_each_pair's_order": {"agree": 1, "disagree": 0}}, "all methods": {"on_each_member's_sign": {"agree": 2, "disagree": 0}, "on_each_pair's_order": {"agree": 1, "disagree": 0}}, "r²SCAN+rVV10 against rev-vdW-DF2": {"on_each_member's_sign": {"agree": 2, "disagree": 0}, "on_each_pair's_order": {"agree": 1, "disagree": 0}, "mean_difference": 0.18, "mean_absolute_difference_as_percent_of_the_mean_size": 12.5, "mean_absolute_difference_in_changes_between_members_as_percent_of_their_mean_size": 6.9}, "optB88-vdW against rev-vdW-DF2": {"on_each_member's_sign": {"agree": 2, "disagree": 0}, "on_each_pair's_order": {"agree": 1, "disagree": 0}, "mean_difference": 0.01, "mean_absolute_difference_as_percent_of_the_mean_size": 1.4, "mean_absolute_difference_in_changes_between_members_as_percent_of_their_mean_size": 13.8}, "RPBE against rev-vdW-DF2": {"on_each_member's_sign": {"agree": 2, "disagree": 0}, "on_each_pair's_order": {"agree": 1, "disagree": 0}, "mean_difference": 0.4, "mean_absolute_difference_as_percent_of_the_mean_size": 27.7, "mean_absolute_difference_in_changes_between_members_as_percent_of_their_mean_size": 262.1}}}]}